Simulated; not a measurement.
{"material": "amorphous Hf₂Si₂O₅N₂", "defect": "O vacancy", "method": "These results are calculated by density functional theory, in the hybrid HSE06 unless a key names another functional. The film is modelled by 6 periodic cells, with no surface, which were chosen from 12 for a low energy, a wide gap and few dangling bonds. First the learned potential PET-MAD-S 1.6 quenched them from the melt at about 70 K/ps, with springs to keep hot anions from pairing. r²SCAN then aged each by keeping whichever of over 100 local disturbances lowered it, and r²SCAN+rVV10 relaxed it to zero stress. Plain r²SCAN then relaxed its atoms once more. Each site is a random O atom of a cell. The film only relaxes about the defect, and isn't melted or annealed with it. The search can move the defect by a bond or more, and to another place at each charge. Our plane-wave PAW DFT code relaxed each charge at fixed volume and spin, first in r²SCAN (500 eV) from distorted starts and from the neighbouring charges' structures, and then in HSE06 (450 eV) from the best of those, at Γ. Spin–orbit coupling and zero-point motion are left out. Charged cells have Kumagai and Oba's correction, and vertical levels that of Gake et al., both in our own code, with the film's dielectric constants from perturbation theory in r²SCAN, at Γ in one to three of its cells.", "known_error": "In our tests, mostly on vacancies, H and main-group guests in oxides and nitrides, a site's thermodynamic level in HSE06 moved by 0.05 eV in VASP at the same structures (root mean square), by 0.2 in a cell four times as large, and by 0.2 with 60% more starts, which moved a mean of six sites by 0.1. Most hardly moved, and a few by 1 eV or more. Those starts moved HSE06's vertical levels by 0.4 eV, and formation energies in both HSE06 and r²SCAN by 0.2, apart from two sites in Si₃N₄. Where we compared them, HSE06's gaps of such cells lay from about 1.5 eV under measured ones (SiO₂ and AlN) to about 1 over (Nb₂O₅), so whether a level near an edge is in a real film's gap isn't settled.", "check_against_measurements": "We found no measured level of an identified defect in an amorphous nitride. In HSE06, eleven vertical levels in amorphous oxides were 0.9 eV from measured absorption, photoemission and detrapping energies (root mean square), which misses our bar of 0.6, though an absorption also has the attraction that these leave out. The error in a change was 1.2 eV, against 2.1 for predicting none. HSE06's thermodynamic levels in two silicate glasses failed against redox potentials in melts: under 80% of pairs were in order, and changes were worse than predicting none. A melt compensates each charge and these cells don't, and the errors follow the defect's charge, by about 1 eV for each unit.", "definitions": "A level is the Fermi level at which two relaxed charges are equal in energy, whatever barrier lies between them. A vertical level keeps the atoms of its first charge, and has no attraction between electron and hole. Each method's edges are its own highest filled and lowest empty levels of the same cell with nothing added. They can be tail states, and they and the film's own traps can lie on the miscoordinated atoms that a fast quench leaves. U is the level at which a charge gains an electron less that at which it loses one. It is given only at sites where every carrier is on or beside the defect, so its mean needn't be the difference of the mean levels. A carrier counts as spread if under about half of it lies in a sphere of 15 atoms' volume. So small a cell can't hold a shallow, hydrogen-like state. A state with no unpaired electron is spin-restricted. Each method has its own state of each charge, which is the lowest that it found, except that one with a spread carrier has to be 0.7 eV lower to count, and one with a carrier trapped elsewhere 0.5 eV. Charges that weren't tried can be lower, as the film itself can trap further carriers. A bond is any contact within 0.45 Å of the covalent radii's sum that no third atom bridges at over 80°. Formation energies have the Fermi level at the method's own valence edge, and exchange atoms with O₂ molecules. They leave out what the glass itself gained, where undoing the defect shows a gain. That as first relaxed is of the vacancy where it was made, with no search. An atom's spin or share is that in its Voronoi cell.", "charges_tried": ["+2", "+1", "0", "−1", "−2"], "site": "2 of 6", "place_angstrom": [10.26, 7.17, 10.86], "bonds_of_the_O_that_was_there_in_r2scan": "Si at 1.68, Hf at 2.16, Hf at 2.25 Å", "the_host_cells_atoms_by_number_of_bonds_in_r2scan": {"Hf": {"5": 5, "6": 8, "7": 7}, "N": {"3": 13, "4": 7}, "O": {"2": 19, "3": 27, "4": 4}, "Si": {"4": 20}}, "structure_before_relaxing_made_from_the_r2scan_host": {"lattice_angstrom": [[11.455, 0.449, -0.121], [0.453, 11.034, -0.232], [-0.119, -0.224, 11.105]], "positions_angstrom": {"Hf1": [3.42, 9.98, 8.93], "Hf2": [8.61, 2.33, 2.65], "Hf3": [7.91, 3.06, 6.14], "Hf4": [0.25, 1.92, 4.17], "Hf5": [-0.2, 7.0, 1.95], "Hf6": [10.84, 3.93, 0.81], "Hf7": [9.55, 0.52, 7.88], "Hf8": [0.76, 9.98, 2.59], "Hf9": [3.11, 8.39, 0.63], "Hf10": [9.37, 10.28, 3.95], "Hf11": [5.69, 11.09, 10.83], "Hf12": [2.98, 0.39, 5.94], "Hf13": [1.41, 6.32, 4.52], "Hf14": [5.5, 1.24, 3.21], "Hf15": [6.29, 0.53, 7.94], "Hf16": [3.27, 5.1, 10.76], "Hf17": [2.29, 0.94, 0.86], "Hf18": [9.76, 4.88, 4.41], "Hf19": [0.36, 7.86, 10.0], "Hf20": [6.05, 4.34, 3.21], "N21": [8.46, 10.96, 8.68], "N22": [3.08, 7.4, 5.21], "N23": [2.16, 9.98, 4.39], "N24": [2.19, 0.65, 9.81], "N25": [6.29, 5.25, 1.44], "N26": [8.78, 5.88, 8.66], "N27": [7.44, 10.06, -0.13], "N28": [10.71, 1.06, 9.57], "N29": [4.09, 0.1, 4.29], "N30": [2.78, 10.25, 1.85], "N31": [2.93, 9.82, 6.92], "N32": [2.13, 4.4, 4.07], "N33": [8.01, 3.86, 4.06], "N34": [10.63, 3.36, 5.56], "N35": [4.58, 7.02, 0.16], "N36": [9.26, 3.08, 7.87], "N37": [-0.98, 0.41, 3.71], "N38": [7.49, 3.8, 10.07], "N39": [7.73, 6.61, -0.03], "N40": [6.3, 3.1, 7.65], "O41": [0.54, 2.04, 8.01], "O42": [11.2, 4.92, 7.79], "O43": [0.82, 2.33, 11.0], "O44": [6.53, 8.11, 1.75], "O45": [3.91, 3.89, 6.26], "O46": [6.66, 2.59, 2.12], "O47": [4.42, 1.39, 6.95], "O48": [11.1, 9.52, 8.19], "O49": [9.49, 1.88, 0.83], "O50": [5.96, 2.63, 5.14], "O51": [1.79, 2.24, 2.57], "O52": [4.78, 4.09, 9.86], "O53": [4.21, 9.72, 10.9], "O54": [8.69, 5.34, 6.08], "O55": [2.98, 4.32, 1.33], "O56": [10.85, 6.48, 3.82], "O57": [11.58, 5.56, 1.39], "O58": [7.63, 0.85, 3.7], "O59": [8.05, 1.13, 6.52], "O60": [10.55, 3.53, 2.95], "O61": [0.82, 8.05, 5.99], "O62": [8.17, 8.98, 4.8], "O63": [8.71, 8.35, 9.28], "O64": [10.08, 4.25, 10.18], "O65": [1.64, 4.99, 6.46], "O66": [6.53, 10.06, 6.5], "O67": [4.14, 8.42, 3.0], "O68": [2.09, 8.86, 9.95], "O69": [8.84, 4.33, 1.4], "O70": [5.84, 1.65, 9.82], "O71": [10.96, 9.1, 3.27], "O72": [1.96, 2.2, 5.59], "O73": [1.64, 7.04, 2.75], "O74": [5.02, 5.92, 3.86], "O75": [0.81, 6.73, 8.41], "O76": [0.7, 11.24, 0.86], "O77": [10.0, 7.54, 6.67], "O78": [10.16, 10.33, -0.39], "O79": [4.31, 3.11, 3.25], "O80": [2.22, 4.58, 9.08], "O81": [7.4, 7.52, 6.89], "O82": [6.23, 10.66, 1.88], "O83": [4.2, 1.37, 1.28], "O84": [5.68, 8.14, 5.05], "O85": [5.38, 10.52, 8.83], "O86": [10.32, 10.22, 5.98], "O87": [8.74, 9.53, 2.18], "O88": [1.95, 6.81, -0.15], "O89": [0.68, 8.61, 1.0], "Si90": [4.51, 7.39, 4.28], "Si91": [2.3, 8.82, 5.71], "Si92": [6.16, 6.86, 0.78], "Si93": [6.97, 8.68, 5.82], "Si94": [10.39, 0.79, 0.0], "Si95": [8.6, 9.83, 9.92], "Si96": [8.82, 6.91, 10.03], "Si97": [7.32, 9.5, 1.47], "Si98": [8.88, 4.2, 9.13], "Si99": [0.72, 1.46, 9.56], "Si100": [10.81, 3.46, 7.26], "Si101": [5.08, 2.83, 6.51], "Si102": [8.71, 6.62, 7.13], "Si103": [3.57, 9.97, 3.29], "Si104": [2.44, 3.81, 5.62], "Si105": [7.65, 4.93, 0.45], "Si106": [1.17, 5.21, 8.08], "Si107": [10.91, 8.87, 6.72], "Si108": [6.04, 3.24, 9.4], "Si109": [2.82, 3.57, 2.73]}}, "gap_in_hse06_ev": 4.17, "gap_in_r2scan_ev": 3.25, "levels": [{"charges": "+2/+1", "above_valence_edge_in_hse06_ev": 3.36, "below_conduction_edge_in_hse06_ev": 0.81, "above_valence_edge_in_r2scan_ev": 2.55}, {"charges": "+1/0", "above_valence_edge_in_hse06_ev": 1.97, "below_conduction_edge_in_hse06_ev": 2.21, "above_valence_edge_in_r2scan_ev": 1.4}, {"charges": "0/−1", "above_valence_edge_in_hse06_ev": 3.47, "below_conduction_edge_in_hse06_ev": 0.71, "above_valence_edge_in_r2scan_ev": 2.78, "notes_on_hse06": ["Here a carrier lies mainly on the film's atoms beyond the defect's first neighbours at charge −1, in a trap that the film has anyway or that the defect made, or the defect has moved."]}, {"charges": "−1/−2", "above_valence_edge_in_hse06_ev": 3.65, "below_conduction_edge_in_hse06_ev": 0.53, "above_valence_edge_in_r2scan_ev": 3.07, "notes_on_hse06": ["Here a carrier lies mainly on the film's atoms beyond the defect's first neighbours at charge −1 and −2, in a trap that the film has anyway or that the defect made, or the defect has moved."]}, {"charges": "+2/0", "above_valence_edge_in_hse06_ev": 2.67, "below_conduction_edge_in_hse06_ev": 1.51, "above_valence_edge_in_r2scan_ev": 1.97}], "vertical_levels": [{"from_charge": "+1", "to_charge": "+2", "above_valence_edge_in_hse06_ev": 1.07, "below_conduction_edge_in_hse06_ev": 3.1}, {"from_charge": "0", "to_charge": "+1", "above_valence_edge_in_hse06_ev": -0.27, "below_conduction_edge_in_hse06_ev": 4.44, "notes_on_hse06": ["Here it lies within the valence band."]}], "u_by_charge_in_hse06_ev": {"+1": -1.4}, "neutral_formation_energy_as_first_relaxed_in_hse06_ev": 6.29, "neutral_formation_energy_as_first_relaxed_in_r2scan_ev": 6.51, "states_in_hse06": [{"charge": "+2", "unpaired_electrons": 0, "lowest_of_the_charges_tried_at_fermi_levels": "below 2.67 eV", "formation_energy_in_hse06_ev": -0.22, "formation_energy_in_r2scan_ev": 1.39, "correction_included_in_hse06_ev": 0.32, "unpaired_electrons_tried_in_either_method": [0], "starts": {"HSE06": 1, "r²SCAN": 12}, "largest_force_ev_per_angstrom": 0.023, "relaxed_positions_of_atoms_that_moved_over_0.15_angstrom": {"Hf1": [3.21, 10.09, 9.05], "Hf2": [8.69, 2.5, 2.68], "Hf3": [7.89, 2.7, 5.93], "Hf4": [0.33, 2.35, 4.03], "Hf5": [-0.71, 7.41, 2.3], "Hf6": [10.53, 4.43, 0.63], "Hf7": [9.7, 0.14, 8.08], "Hf8": [0.73, 10.21, 2.63], "Hf9": [2.81, 8.07, 1.04], "Hf10": [9.69, 10.74, 4.54], "Hf11": [5.81, 10.92, 10.98], "Hf12": [2.83, 0.38, 5.89], "Hf13": [1.56, 6.36, 4.41], "Hf15": [6.18, 0.29, 8.13], "Hf17": [2.44, 0.76, 0.93], "Hf18": [9.67, 5.13, 4.43], "Hf19": [0.42, 7.77, 10.17], "N21": [8.43, 10.53, 8.65], "N22": [3.24, 7.39, 5.21], "N24": [1.96, 0.82, 9.92], "N25": [6.04, 5.16, 1.31], "N26": [8.12, 6.15, 8.32], "N27": [7.39, 9.63, -0.17], "N30": [2.69, 10.13, 1.88], "N34": [10.73, 3.75, 5.47], "N35": [4.37, 7.01, 0.23], "N36": [9.05, 3.52, 7.58], "N37": [-0.83, 0.74, 3.76], "N38": [7.36, 3.81, 9.92], "N39": [7.43, 6.61, -0.12], "N40": [6.3, 2.63, 7.67], "O41": [0.28, 2.07, 7.92], "O43": [0.29, 2.91, 10.61], "O44": [6.38, 8.0, 1.84], "O47": [4.21, 1.26, 7.05], "O48": [11.26, 9.46, 8.42], "O49": [9.61, 2.23, 0.83], "O50": [5.91, 2.37, 5.18], "O51": [1.94, 2.18, 2.53], "O52": [4.67, 3.82, 9.78], "O53": [4.05, 10.07, 10.96], "O54": [8.42, 6.04, 5.63], "O56": [10.94, 6.66, 3.88], "O57": [10.88, 6.29, 0.99], "O58": [7.89, 1.14, 4.02], "O59": [8.88, 1.04, 6.42], "O60": [10.59, 3.94, 2.76], "O61": [0.97, 7.87, 5.97], "O62": [8.26, 9.38, 4.52], "O63": [9.43, 8.08, 9.96], "O64": [9.47, 5.21, 10.05], "O66": [6.62, 10.57, 6.11], "O68": [2.05, 8.84, 10.19], "O69": [8.59, 4.44, 1.31], "O70": [5.94, 1.47, 10.0], "O71": [10.91, 9.49, 3.47], "O73": [1.67, 7.21, 2.67], "O74": [5.18, 5.98, 3.87], "O75": [0.79, 6.88, 8.24], "O76": [0.74, 11.39, 0.86], "O77": [10.04, 7.53, 6.89], "O78": [9.93, 10.67, -0.11], "O80": [2.31, 4.8, 8.95], "O81": [7.52, 8.25, 6.82], "O82": [6.78, 10.59, 2.01], "O83": [4.41, 1.2, 1.5], "O84": [5.81, 8.35, 4.9], "O85": [5.28, 10.35, 8.89], "O86": [10.64, 9.97, 6.21], "O87": [8.93, 8.61, 1.87], "O88": [1.8, 6.66, -0.13], "O89": [0.38, 8.65, 1.05], "Si90": [4.65, 7.44, 4.28], "Si92": [5.95, 6.83, 0.8], "Si93": [7.05, 9.12, 5.54], "Si94": [10.37, 1.01, 0.09], "Si95": [8.68, 9.66, 10.1], "Si96": [8.53, 6.69, 9.89], "Si97": [7.47, 9.15, 1.48], "Si98": [8.47, 4.51, 8.79], "Si99": [0.52, 1.68, 9.54], "Si100": [10.71, 3.66, 7.17], "Si101": [5.02, 2.58, 6.55], "Si102": [8.51, 6.99, 6.91], "Si105": [7.41, 4.92, 0.31], "Si106": [1.2, 5.32, 7.97], "Si107": [11.25, 8.56, 7.01], "Si108": [5.98, 3.0, 9.38]}}, {"charge": "+1", "unpaired_electrons": 1, "carriers": "on or beside the defect", "formation_energy_in_hse06_ev": 3.14, "formation_energy_in_r2scan_ev": 3.94, "correction_included_in_hse06_ev": 0.04, "atoms_with_most_spin": [{"atom": "Si96", "spin": 0.61, "from_where_the_vacancy_was_made_angstrom": 2.6, "bonds": "N at 1.68, N at 1.72, O at 1.77 Å"}], "other_minima": [{"uncorrected_energy_over_this_in_hse06_ev": -0.45, "unpaired_electrons": 1, "carriers": "some trapped elsewhere in the film"}], "unpaired_electrons_tried_in_either_method": [1], "starts": {"HSE06": 2, "r²SCAN": 26}, "largest_force_ev_per_angstrom": 0.039, "relaxed_positions_of_atoms_that_moved_over_0.15_angstrom": {"Hf1": [3.26, 9.98, 9.0], "Hf3": [8.01, 2.93, 6.09], "Hf4": [0.32, 2.14, 4.13], "Hf5": [-0.77, 7.34, 2.29], "Hf6": [10.74, 4.31, 0.72], "Hf7": [9.66, 0.25, 8.02], "Hf10": [9.58, 10.68, 4.46], "Hf11": [5.72, 10.83, 10.91], "Hf13": [1.48, 6.4, 4.41], "Hf14": [5.63, 1.12, 3.19], "Hf15": [6.19, 0.37, 8.1], "Hf19": [0.32, 7.73, 10.19], "N21": [8.44, 10.64, 8.64], "N25": [6.18, 5.14, 1.39], "N26": [8.44, 6.0, 8.52], "N27": [7.38, 9.63, -0.22], "N36": [9.17, 3.29, 7.8], "N37": [-0.88, 0.61, 3.73], "N39": [7.5, 6.6, -0.09], "N40": [6.34, 2.75, 7.71], "O43": [0.71, 2.52, 11.0], "O44": [6.35, 7.99, 1.82], "O48": [11.17, 9.48, 8.4], "O49": [9.69, 2.28, 0.84], "O50": [6.03, 2.45, 5.19], "O52": [4.7, 3.85, 9.84], "O53": [4.17, 9.57, 10.9], "O54": [8.57, 5.46, 5.95], "O57": [10.99, 6.23, 1.01], "O58": [7.78, 0.88, 3.69], "O59": [8.68, 1.06, 6.31], "O60": [10.68, 3.8, 2.89], "O61": [0.94, 7.94, 5.99], "O62": [8.23, 9.25, 4.63], "O63": [9.4, 8.19, 9.94], "O64": [9.95, 4.45, 10.08], "O66": [6.57, 10.24, 6.33], "O68": [1.94, 8.86, 10.1], "O69": [8.76, 4.48, 1.4], "O70": [5.92, 1.47, 10.0], "O71": [10.83, 9.42, 3.49], "O73": [1.42, 7.41, 2.78], "O75": [0.75, 6.87, 8.26], "O78": [9.81, 10.81, -0.06], "O80": [2.19, 4.76, 9.03], "O81": [7.46, 7.76, 6.71], "O82": [6.62, 10.53, 1.9], "O83": [4.29, 1.13, 1.38], "O84": [5.77, 8.27, 4.84], "O85": [5.27, 10.42, 8.87], "O86": [10.57, 10.03, 6.2], "O87": [8.87, 8.64, 1.89], "O89": [0.18, 8.66, 1.0], "Si92": [6.02, 6.76, 0.81], "Si93": [7.03, 8.87, 5.62], "Si94": [10.38, 1.02, 0.08], "Si95": [8.69, 9.74, 10.08], "Si96": [7.97, 7.19, 9.67], "Si97": [7.42, 9.14, 1.43], "Si98": [8.72, 4.36, 9.05], "Si101": [5.12, 2.65, 6.53], "Si102": [8.64, 6.7, 6.99], "Si106": [1.16, 5.32, 7.98], "Si107": [11.17, 8.61, 6.98], "Si108": [6.03, 3.05, 9.46]}}, {"charge": "0", "unpaired_electrons": 0, "carriers": "on or beside the defect", "lowest_of_the_charges_tried_at_fermi_levels": "above 2.67 eV and below 3.47 eV", "formation_energy_in_hse06_ev": 5.11, "formation_energy_in_r2scan_ev": 5.34, "O_atoms_that_moved_over_1.2_angstrom_and_may_have_moved_the_defect": 1, "shortest_new_or_shortened_unbridged_contacts_between_the_films_cations": ["Si95–Si96 at 2.37 Å"], "other_minima": [{"uncorrected_energy_over_this_in_hse06_ev": 1.18, "unpaired_electrons": 0}], "unpaired_electrons_tried_in_either_method": [0, 2], "starts": {"HSE06": 2, "r²SCAN": 48}, "largest_force_ev_per_angstrom": 0.021, "relaxed_positions_of_atoms_that_moved_over_0.15_angstrom": {"Hf1": [3.24, 9.94, 9.05], "Hf2": [8.67, 2.5, 2.67], "Hf3": [7.99, 2.7, 5.92], "Hf4": [0.35, 2.23, 4.07], "Hf5": [-0.81, 7.29, 2.08], "Hf6": [10.68, 4.2, 0.67], "Hf7": [9.59, 0.04, 8.2], "Hf9": [2.88, 8.09, 0.96], "Hf10": [9.81, 10.68, 4.62], "Hf12": [2.8, 0.34, 5.94], "Hf13": [1.52, 6.35, 4.31], "Hf15": [6.16, 0.39, 8.01], "Hf17": [2.32, 0.72, 0.87], "Hf18": [9.69, 5.08, 4.45], "Hf19": [0.36, 7.65, 10.2], "N21": [8.24, 10.58, 8.7], "N22": [3.29, 7.3, 5.21], "N23": [2.21, 9.81, 4.45], "N24": [1.98, 0.65, 9.83], "N25": [6.14, 5.17, 1.27], "N26": [8.59, 6.22, 8.57], "N27": [7.32, 10.07, 0.14], "N30": [2.74, 10.11, 1.89], "N34": [10.64, 3.56, 5.48], "N35": [4.43, 6.99, 0.16], "N36": [9.06, 3.5, 7.61], "N37": [-0.6, 0.53, 3.89], "N38": [7.37, 3.94, 9.85], "N39": [7.53, 6.67, -0.11], "N40": [6.32, 2.74, 7.54], "O41": [0.33, 2.15, 8.05], "O42": [11.21, 5.08, 7.7], "O43": [0.63, 2.51, 10.93], "O44": [6.32, 8.06, 1.78], "O45": [4.03, 3.8, 6.11], "O46": [6.72, 2.44, 2.22], "O47": [4.24, 1.31, 6.97], "O48": [11.08, 9.3, 8.49], "O50": [5.96, 2.29, 5.09], "O51": [1.91, 2.16, 2.49], "O52": [4.69, 3.98, 9.62], "O53": [4.06, 10.01, 10.95], "O54": [8.55, 5.81, 5.86], "O56": [10.91, 6.62, 3.85], "O57": [11.16, 5.91, 1.36], "O58": [8.23, 1.28, 4.2], "O59": [8.69, 0.91, 6.6], "O60": [10.51, 3.71, 2.84], "O61": [1.0, 7.84, 5.93], "O62": [8.38, 9.34, 4.77], "O63": [10.06, 7.29, 10.71], "O64": [9.9, 4.45, 10.02], "O65": [1.74, 5.02, 6.34], "O66": [6.46, 10.34, 6.18], "O68": [2.06, 8.78, 10.2], "O69": [8.66, 4.34, 1.24], "O71": [10.86, 9.32, 3.42], "O73": [1.83, 7.21, 2.64], "O75": [0.85, 6.89, 8.18], "O78": [9.97, 10.42, -0.33], "O80": [2.23, 4.75, 8.94], "O81": [7.53, 8.04, 6.91], "O82": [6.87, 10.5, 2.62], "O83": [4.35, 1.17, 1.46], "O84": [5.96, 8.14, 4.88], "O86": [10.86, 10.08, 6.3], "O87": [8.84, 8.59, 1.9], "O88": [1.86, 6.62, -0.13], "O89": [0.45, 8.55, 1.08], "Si90": [4.68, 7.38, 4.27], "Si91": [2.45, 8.67, 5.75], "Si93": [7.09, 8.96, 5.65], "Si95": [8.42, 9.6, 10.09], "Si96": [8.55, 7.23, 10.0], "Si97": [7.39, 9.27, 1.67], "Si98": [8.72, 4.51, 8.93], "Si99": [0.56, 1.57, 9.59], "Si100": [10.7, 3.62, 7.2], "Si101": [5.06, 2.61, 6.43], "Si102": [8.67, 6.91, 7.03], "Si105": [7.52, 4.97, 0.27], "Si106": [1.2, 5.31, 7.9], "Si107": [11.32, 8.55, 7.01], "Si108": [6.02, 3.17, 9.24]}}, {"charge": "−1", "unpaired_electrons": 1, "carriers": "some trapped elsewhere in the film", "lowest_of_the_charges_tried_at_fermi_levels": "above 3.47 eV and below 3.65 eV", "formation_energy_in_hse06_ev": 8.58, "formation_energy_in_r2scan_ev": 8.12, "correction_included_in_hse06_ev": 0.21, "O_atoms_that_moved_over_1.2_angstrom_and_may_have_moved_the_defect": 1, "shortest_new_or_shortened_unbridged_contacts_between_the_films_cations": ["Si95–Si96 at 2.38 Å"], "atoms_with_most_spin": [{"atom": "Hf12", "spin": 0.3, "from_where_the_vacancy_was_made_angstrom": 8.3, "bonds": "N at 2.04, O at 2.11, O at 2.13, N at 2.16, N at 2.25 Å"}, {"atom": "Hf4", "spin": 0.28, "from_where_the_vacancy_was_made_angstrom": 6.6, "bonds": "N at 2.05, O at 2.06, N at 2.11, O at 2.19, O at 2.23, N at 2.89 Å"}], "unpaired_electrons_tried_in_either_method": [1], "starts": {"HSE06": 3, "r²SCAN": 36}, "largest_force_ev_per_angstrom": 0.021, "relaxed_positions_of_atoms_that_moved_over_0.15_angstrom": {"Hf1": [3.21, 9.98, 9.04], "Hf2": [8.76, 2.38, 2.75], "Hf3": [7.94, 2.69, 5.94], "Hf4": [0.41, 2.15, 4.15], "Hf5": [-0.79, 7.3, 2.12], "Hf6": [10.67, 4.21, 0.71], "Hf7": [9.6, 0.05, 8.19], "Hf8": [0.76, 10.08, 2.73], "Hf9": [2.87, 8.1, 0.97], "Hf10": [9.76, 10.69, 4.62], "Hf12": [2.66, 0.37, 5.84], "Hf13": [1.53, 6.37, 4.31], "Hf14": [5.53, 1.11, 3.32], "Hf15": [6.09, 0.38, 8.02], "Hf17": [2.34, 0.73, 0.91], "Hf19": [0.35, 7.69, 10.21], "N21": [8.22, 10.6, 8.68], "N22": [3.31, 7.29, 5.22], "N23": [2.2, 9.73, 4.42], "N24": [1.98, 0.68, 9.87], "N25": [6.15, 5.15, 1.27], "N26": [8.56, 6.2, 8.56], "N27": [7.33, 10.04, 0.13], "N29": [3.94, 0.12, 4.27], "N30": [2.72, 10.1, 1.89], "N34": [10.7, 3.56, 5.5], "N35": [4.43, 6.98, 0.16], "N36": [9.05, 3.5, 7.6], "N37": [-0.86, 0.58, 3.76], "N38": [7.37, 3.91, 9.87], "N39": [7.54, 6.65, -0.12], "N40": [6.29, 2.71, 7.57], "O41": [0.33, 2.16, 8.07], "O42": [11.21, 5.08, 7.72], "O43": [0.61, 2.56, 10.94], "O44": [6.34, 8.02, 1.78], "O45": [4.06, 3.89, 6.17], "O46": [6.77, 2.41, 2.25], "O47": [4.19, 1.3, 6.95], "O48": [11.1, 9.34, 8.48], "O50": [5.92, 2.33, 5.13], "O51": [1.93, 2.2, 2.51], "O52": [4.68, 3.97, 9.64], "O53": [4.05, 10.02, 10.96], "O54": [8.59, 5.82, 5.83], "O56": [10.92, 6.61, 3.86], "O57": [11.14, 5.93, 1.36], "O58": [8.01, 1.18, 4.23], "O59": [8.78, 0.94, 6.56], "O60": [10.55, 3.67, 2.85], "O61": [1.02, 7.83, 5.95], "O62": [8.39, 9.28, 4.74], "O63": [10.06, 7.29, 10.67], "O64": [9.87, 4.46, 10.05], "O65": [1.74, 5.09, 6.36], "O66": [6.53, 10.36, 6.17], "O68": [2.06, 8.8, 10.2], "O69": [8.66, 4.34, 1.28], "O71": [10.88, 9.33, 3.45], "O72": [1.98, 2.38, 5.64], "O73": [1.84, 7.18, 2.62], "O74": [5.2, 5.91, 3.79], "O75": [0.83, 6.91, 8.21], "O78": [9.98, 10.41, -0.36], "O80": [2.23, 4.76, 8.94], "O81": [7.52, 8.02, 6.9], "O82": [6.86, 10.45, 2.6], "O83": [4.38, 1.15, 1.5], "O84": [5.94, 8.16, 4.87], "O85": [5.25, 10.42, 8.86], "O86": [10.84, 10.07, 6.29], "O87": [8.86, 8.58, 1.89], "O88": [1.84, 6.63, -0.14], "O89": [0.45, 8.58, 1.11], "Si90": [4.7, 7.36, 4.26], "Si91": [2.47, 8.66, 5.76], "Si92": [6.02, 6.81, 0.75], "Si93": [7.1, 8.95, 5.63], "Si95": [8.42, 9.6, 10.06], "Si96": [8.55, 7.22, 9.97], "Si97": [7.4, 9.24, 1.66], "Si98": [8.71, 4.49, 8.93], "Si99": [0.56, 1.59, 9.62], "Si100": [10.71, 3.62, 7.21], "Si101": [5.01, 2.61, 6.47], "Si102": [8.67, 6.89, 7.01], "Si104": [2.56, 3.91, 5.56], "Si105": [7.54, 4.95, 0.28], "Si106": [1.19, 5.34, 7.91], "Si107": [11.33, 8.56, 7.01], "Si108": [6.0, 3.15, 9.27]}}, {"charge": "−2", "unpaired_electrons": 0, "carriers": "some trapped elsewhere in the film", "lowest_of_the_charges_tried_at_fermi_levels": "above 3.65 eV", "formation_energy_in_hse06_ev": 12.22, "formation_energy_in_r2scan_ev": 11.18, "correction_included_in_hse06_ev": 0.7, "O_atoms_that_moved_over_1.2_angstrom_and_may_have_moved_the_defect": 1, "shortest_new_or_shortened_unbridged_contacts_between_the_films_cations": ["Si95–Si96 at 2.37 Å"], "trapped_pairs": [{"what": "a pair of electrons", "mainly_on": [{"atom": "Hf4", "share": 0.25, "from_where_the_vacancy_was_made_angstrom": 6.5, "bonds": "N at 2.10, O at 2.12, N at 2.13, O at 2.17, O at 2.23, N at 2.85 Å"}, {"atom": "Hf12", "share": 0.19, "from_where_the_vacancy_was_made_angstrom": 8.3, "bonds": "N at 2.05, O at 2.12, O at 2.15, N at 2.18, N at 2.20 Å"}, {"atom": "Hf8", "share": 0.17, "from_where_the_vacancy_was_made_angstrom": 4.9, "bonds": "O at 2.00, N at 2.11, N at 2.17, N at 2.19, O at 2.23, O at 2.56 Å"}]}], "unpaired_electrons_tried_in_either_method": [0], "starts": {"HSE06": 1, "r²SCAN": 32}, "largest_force_ev_per_angstrom": 0.015, "relaxed_positions_of_atoms_that_moved_over_0.15_angstrom": {"Hf1": [3.18, 10.04, 9.08], "Hf2": [8.78, 2.35, 2.74], "Hf3": [7.86, 2.69, 5.93], "Hf4": [0.44, 2.18, 4.12], "Hf5": [-0.69, 7.45, 2.32], "Hf6": [10.65, 4.39, 0.67], "Hf7": [9.64, 0.13, 8.22], "Hf8": [0.84, 10.31, 2.96], "Hf9": [2.81, 8.06, 1.03], "Hf10": [9.71, 10.77, 4.65], "Hf12": [2.6, 0.36, 5.76], "Hf13": [1.56, 6.37, 4.41], "Hf14": [5.59, 1.12, 3.37], "Hf15": [6.07, 0.38, 8.04], "Hf17": [2.37, 0.71, 0.99], "Hf19": [0.31, 7.78, 10.23], "N21": [8.26, 10.61, 8.65], "N22": [3.36, 7.26, 5.3], "N23": [2.3, 9.65, 4.46], "N24": [1.89, 0.71, 9.96], "N25": [6.21, 5.16, 1.3], "N26": [8.39, 6.18, 8.45], "N27": [7.39, 10.01, 0.08], "N28": [10.5, 1.17, 9.77], "N30": [2.72, 10.07, 1.92], "N34": [10.76, 3.65, 5.5], "N36": [9.01, 3.54, 7.54], "N37": [-1.04, 0.71, 3.82], "N38": [7.32, 3.91, 9.84], "N39": [7.57, 6.63, -0.13], "N40": [6.24, 2.68, 7.61], "O41": [0.21, 2.1, 8.1], "O42": [11.2, 5.07, 7.79], "O43": [0.55, 2.74, 10.89], "O46": [6.74, 2.45, 2.28], "O47": [4.14, 1.28, 6.95], "O48": [11.32, 9.5, 8.46], "O49": [9.16, 1.44, 1.01], "O50": [5.85, 2.4, 5.15], "O51": [1.94, 2.28, 2.48], "O52": [4.63, 3.93, 9.69], "O53": [4.07, 10.11, 10.98], "O54": [8.66, 5.98, 5.71], "O56": [10.98, 6.66, 3.96], "O57": [10.95, 6.12, 1.37], "O58": [7.84, 1.18, 4.25], "O59": [8.82, 1.02, 6.56], "O60": [10.55, 3.68, 2.75], "O61": [1.04, 7.86, 5.99], "O62": [8.38, 9.3, 4.68], "O63": [10.09, 7.23, 10.29], "O64": [9.76, 4.53, 10.03], "O66": [6.58, 10.44, 6.13], "O68": [2.13, 8.78, 10.23], "O69": [8.67, 4.18, 1.2], "O71": [10.96, 9.47, 3.58], "O72": [1.97, 2.38, 5.66], "O73": [1.79, 7.15, 2.69], "O74": [5.24, 5.91, 3.85], "O75": [0.83, 6.94, 8.24], "O77": [10.07, 7.71, 6.89], "O78": [10.1, 10.22, -0.5], "O80": [2.23, 4.79, 8.95], "O81": [7.5, 8.09, 6.87], "O82": [6.85, 10.47, 2.5], "O83": [4.4, 1.18, 1.54], "O84": [5.91, 8.24, 4.87], "O85": [5.25, 10.41, 8.89], "O86": [10.8, 10.1, 6.29], "O87": [8.95, 8.67, 1.9], "O88": [1.81, 6.64, -0.11], "O89": [0.48, 8.57, 1.12], "Si90": [4.71, 7.36, 4.29], "Si91": [2.53, 8.65, 5.83], "Si93": [7.1, 9.01, 5.6], "Si94": [10.28, 0.68, 0.16], "Si95": [8.43, 9.54, 9.98], "Si96": [8.51, 7.18, 9.86], "Si97": [7.47, 9.25, 1.62], "Si98": [8.62, 4.51, 8.88], "Si99": [0.48, 1.63, 9.69], "Si100": [10.68, 3.65, 7.2], "Si101": [4.94, 2.6, 6.51], "Si102": [8.65, 6.95, 6.97], "Si105": [7.55, 4.92, 0.26], "Si106": [1.16, 5.37, 7.96], "Si107": [11.36, 8.64, 7.04], "Si108": [5.95, 3.13, 9.29]}}]}